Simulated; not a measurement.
{"formula": "BaZnSn2", "space_group": "Cmcm", "property": "Mössbauer parameters", "of": {"nucleus": "119Sn"}, "method": {"name": "r²SCAN", "program": "dft", "known_error": "In our tests its isomer shifts missed 27 measured ones by 0.12 mm/s on average, and its splittings were typically a quarter off, and too large for tin(II)."}, "notes": ["The parameters are for atoms at rest. Velocities are for the γ ray of 23.87 keV. The splitting has the sign of eQVzz, for the excited level's tabulated quadrupole moment Q of −132 mb (Stone, IAEA, INDC(NDS)-0833, 2021). A site's number counts its element's sites in the structure's order.", "The isomer shift is against CaSnO₃ or SnO₂, from the density at the nucleus by a straight line that is fitted to the measured shifts of 27 sites. How well it ranks similar crystals hasn't been tested.", "Spin–orbit coupling is left out, which can move the gradients at and beside Sn. In our tests it moved some heavy elements' by next to nothing, and Bi's in Bi₂Se₃ by over half.", "Where the asymmetry is near 1, the signs and Vzz's axis say little."], "values": {"sites": {"Sn1": {"isomer_shift_mm_per_s": 1.95, "quadrupole_splitting_mm_per_s": 1.36, "Vzz_1e21_V_per_m2": -14.3, "asymmetry": 0.95, "Vzz_axis": "along a"}, "Sn2": {"isomer_shift_mm_per_s": 2.31, "quadrupole_splitting_mm_per_s": 1.7, "Vzz_1e21_V_per_m2": -19.6, "asymmetry": 0.53, "Vzz_axis": "along b"}}, "mean_isomer_shift_mm_per_s": 2.13}, "structure": {"cell": {"a": 5.058, "b": 19.381, "c": 4.759}, "sites": [["Ba", "4c", 0, 0.1061, 0.25], ["Zn", "4c", 0, 0.3213, 0.25], ["Sn", "4c", 0, 0.4587, 0.25], ["Sn", "4c", 0, 0.751, 0.25]], "relaxed_in": "r²SCAN", "starting_structure": "a calculated one from the Alexandria database"}, "ground_state": {"method": "r²SCAN", "program": "dft", "energy_above_hull_meV_per_atom": 15, "magnetic_order": "none"}, "notes_on_the_results": {"notes": ["By Löwdin's projections, Sn1's valence shell holds 1.40 s and 2.99 p electrons, of which the p orbital along the axis of Vzz holds 1.13 electrons, and the two across it 0.93 each on average; Sn2's valence shell holds 1.62 s and 3.10 p electrons, of which the p orbital along the axis of Vzz holds 1.21 electrons, and the two across it 0.95 each on average. These counts move charge from anions to cations, so they compare only between sites with like neighbours, and to about 0.03 electron. In our tests such counts followed large changes of a gradient, but not always those of about 10%. In a few test crystals an s electron was worth about +3.6 mm/s of shift, and a p electron −0.4."]}, "run_times": {"this_property": ["r²SCAN single point with electric field gradients, 2 runs (8 atoms): 13 s (880 k-points) and 24 s (1,728 k-points) on 16 vCPUs (AMD EPYC).", "r²SCAN single point (8 atoms, 384 k-points): 36 s on 4 vCPUs (AMD EPYC).", "Together these used 12 vCPU-minutes."]}}